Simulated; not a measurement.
{"formula": "C11H12FIN4O3", "space_group": "P1", "property": "electric field gradients and quadrupole couplings", "method": {"name": "r²SCAN+rVV10", "program": "dft", "known_error": "In our tests on 74 crystals, 83 quadrupole couplings of various elements lay typically 10% from the measured ones, and within 25% four times in five, though small ones can be far off."}, "notes": ["The gradients are for atoms at rest. Vzz is the tensor's principal value of largest size. A coupling is the size of eQVzz/h, for the isotope's tabulated quadrupole moment Q (Stone, IAEA, INDC(NDS)-0833, 2021). A site's number counts its element's sites in the structure's order.", "Spin–orbit coupling is left out, which can move the gradients at and beside I. In our tests it moved some heavy elements' by next to nothing, and Bi's in Bi₂Se₃ by over half.", "Our tests had no ²H, and no ¹⁴N in a molecule. Where water or a CH₃, NH₃ or NH₄ group turns, a measured coupling is an average, and can be far smaller.", "The remaining notes are on the crystal's structure and ground state.", "In a crystal of molecules, the gap in r²SCAN+rVV10 was typically 35 to 45% narrower than by G₀W₀ in our tests."], "caution": "Some of these results are doubtful; see the notes after them.", "structure": {"cell": {"a": 5.455, "b": 6.798, "c": 9.003, "alpha": 84.39, "beta": 78.59, "gamma": 71.98}, "sites": [["C", "1a", 0, 0, 0], ["C", "1a", -0.0152, 0.4977, 0.3214], ["C", "1a", 0.1959, 0.1859, 0.4355], ["C", "1a", 0.1766, -0.0324, 0.4388], ["C", "1a", 0.6188, 0.5686, 0.0165], ["C", "1a", 0.6928, 0.469, 0.147], ["C", "1a", 0.716, 0.744, 0.9891], ["C", "1a", 0.7482, 0.8888, 0.8693], ["C", "1a", 0.8465, 0.7431, 0.1088], ["C", "1a", 0.8254, 0.4928, 0.4798], ["C", "1a", 1.0072, 0.322, 0.5636], ["H", "1a", 0.1124, 0.1062, 0.0026], ["H", "1a", 0.2876, 0.4354, 0.5844], ["H", "1a", 0.1118, 0.5962, 0.3183], ["H", "1a", 0.2218, 0.8905, 0.5474], ["H", "1a", 0.3227, 0.8818, 0.3468], ["H", "1a", 0.3983, 0.1763, 0.4426], ["H", "1a", 0.5181, 0.8222, 0.7419], ["H", "1a", 0.6633, 0.3289, 0.2032], ["H", "1a", 0.6966, 0.9851, 0.6516], ["H", "1a", 0.8975, 0.2363, 0.6446], ["H", "1a", 0.9293, -0.0467, 0.3165], ["H", "1a", 0.7596, 0.6406, 0.5343], ["O", "1a", 0.1368, 0.4085, 0.6494], ["O", "1a", 0.1337, 0.2883, 0.2942], ["O", "1a", 0.9228, 0.966, 0.4259], ["N", "1a", -0.0248, 0.877, 0.1238], ["N", "1a", 0.6314, 0.9125, 0.7478], ["N", "1a", 0.8313, 0.576, 0.2044], ["N", "1a", 0.9027, 0.0079, 0.8744], ["I", "1a", 0.4084, 0.4717, 0.886], ["F", "1a", 0.6023, 0.4358, 0.4684]], "relaxed_in": "r²SCAN+rVV10", "starting_structure": "a measured one from the Crystallography Open Database"}, "values": {"sites": {"C1": {"Vzz_1e21_V_per_m2": 2.87, "asymmetry": 0.87}, "C2": {"Vzz_1e21_V_per_m2": -3.4, "asymmetry": 0.79}, "C3": {"Vzz_1e21_V_per_m2": 3.89, "asymmetry": 0.2}, "C4": {"Vzz_1e21_V_per_m2": 3.32, "asymmetry": 0.24}, "C5": {"Vzz_1e21_V_per_m2": 1.91, "asymmetry": 0.77}, "C6": {"Vzz_1e21_V_per_m2": -2.43, "asymmetry": 0.59}, "C7": {"Vzz_1e21_V_per_m2": -0.63, "asymmetry": 0.93}, "C8": {"Vzz_1e21_V_per_m2": 2.76, "asymmetry": 0.52}, "C9": {"Vzz_1e21_V_per_m2": -2.03, "asymmetry": 0.32}, "C10": {"Vzz_1e21_V_per_m2": 6.01, "asymmetry": 0.08}, "C11": {"Vzz_1e21_V_per_m2": 3.34, "asymmetry": 0.62}, "H1": {"Vzz_1e21_V_per_m2": 2.76, "asymmetry": 0.07, "isotope": "2H", "quadrupole_coupling_size_MHz": 0.191, "highest_NQR_line_MHz": 0.147}, "H2": {"Vzz_1e21_V_per_m2": 4.04, "asymmetry": 0.17, "isotope": "2H", "quadrupole_coupling_size_MHz": 0.279, "highest_NQR_line_MHz": 0.221}, "H3": {"Vzz_1e21_V_per_m2": 2.51, "asymmetry": 0.05, "isotope": "2H", "quadrupole_coupling_size_MHz": 0.173, "highest_NQR_line_MHz": 0.132}, "H4": {"Vzz_1e21_V_per_m2": 2.65, "asymmetry": 0.07, "isotope": "2H", "quadrupole_coupling_size_MHz": 0.183, "highest_NQR_line_MHz": 0.141}, "H5": {"Vzz_1e21_V_per_m2": 2.61, "asymmetry": 0.08, "isotope": "2H", "quadrupole_coupling_size_MHz": 0.18, "highest_NQR_line_MHz": 0.139}, "H6": {"Vzz_1e21_V_per_m2": 2.51, "asymmetry": 0.03, "isotope": "2H", "quadrupole_coupling_size_MHz": 0.174, "highest_NQR_line_MHz": 0.132}, "H7": {"Vzz_1e21_V_per_m2": 3.68, "asymmetry": 0.19, "isotope": "2H", "quadrupole_coupling_size_MHz": 0.255, "highest_NQR_line_MHz": 0.203}, "H8": {"Vzz_1e21_V_per_m2": 2.98, "asymmetry": 0.1, "isotope": "2H", "quadrupole_coupling_size_MHz": 0.206, "highest_NQR_line_MHz": 0.159}, "H9": {"Vzz_1e21_V_per_m2": 3.54, "asymmetry": 0.18, "isotope": "2H", "quadrupole_coupling_size_MHz": 0.244, "highest_NQR_line_MHz": 0.195}, "H10": {"Vzz_1e21_V_per_m2": 2.6, "asymmetry": 0.05, "isotope": "2H", "quadrupole_coupling_size_MHz": 0.18, "highest_NQR_line_MHz": 0.137}, "H11": {"Vzz_1e21_V_per_m2": 3.04, "asymmetry": 0.18, "isotope": "2H", "quadrupole_coupling_size_MHz": 0.21, "highest_NQR_line_MHz": 0.167}, "H12": {"Vzz_1e21_V_per_m2": 2.71, "asymmetry": 0.09, "isotope": "2H", "quadrupole_coupling_size_MHz": 0.187, "highest_NQR_line_MHz": 0.145}, "O1": {"Vzz_1e21_V_per_m2": -17.2, "asymmetry": 0.95, "isotope": "17O", "quadrupole_coupling_size_MHz": 10.7, "highest_NQR_line_MHz": 2.84}, "O2": {"Vzz_1e21_V_per_m2": -18.9, "asymmetry": 0.93, "isotope": "17O", "quadrupole_coupling_size_MHz": 11.7, "highest_NQR_line_MHz": 3.13}, "O3": {"Vzz_1e21_V_per_m2": -16.2, "asymmetry": 0.96, "isotope": "17O", "quadrupole_coupling_size_MHz": 10.0, "highest_NQR_line_MHz": 2.67}, "N1": {"Vzz_1e21_V_per_m2": -6.35, "asymmetry": 0.4, "isotope": "14N", "quadrupole_coupling_size_MHz": 3.14, "highest_NQR_line_MHz": 2.67}, "N2": {"Vzz_1e21_V_per_m2": -8.23, "asymmetry": 0.17, "isotope": "14N", "quadrupole_coupling_size_MHz": 4.07, "highest_NQR_line_MHz": 3.22}, "N3": {"Vzz_1e21_V_per_m2": -7.48, "asymmetry": 0.15, "isotope": "14N", "quadrupole_coupling_size_MHz": 3.7, "highest_NQR_line_MHz": 2.92}, "N4": {"Vzz_1e21_V_per_m2": -7.9, "asymmetry": 0.22, "isotope": "14N", "quadrupole_coupling_size_MHz": 3.91, "highest_NQR_line_MHz": 3.15}, "I": {"Vzz_1e21_V_per_m2": 117, "asymmetry": 0.09, "Vzz_axis": "towards a neighbouring C", "isotope": "127I", "quadrupole_coupling_size_MHz": 1948, "highest_NQR_line_MHz": 583}, "F": {"Vzz_1e21_V_per_m2": 27.6, "asymmetry": 0.04}}}, "ground_state": {"method": "r²SCAN+rVV10", "program": "dft", "energy_above_hull_meV_per_atom": 299, "magnetic_order": "none"}, "notes_on_the_results": {"notes": ["By Löwdin's projections, I's p orbital along the axis of Vzz holds 1.05 electrons, and the two across it 1.93 each on average. These counts move charge from anions to cations, so they compare only between sites with like neighbours, and to about 0.03 electron. In our tests such counts followed large changes of a gradient, but not always those of about 10%.", "Where the asymmetry is near 1, Vzz's sign and axis say little.", "The remaining notes are on the crystal's structure and ground state.", "The crystal's relaxation moved far from the starting structure.", "Its volume ends 6% smaller than in the measured structure from which it began. The calculation leaves out thermal and zero-point expansion."]}, "run_times": {"this_property": ["r²SCAN+rVV10 single point with electric field gradients (32 atoms, 140 k-points): 31 s on 16 vCPUs (Intel Xeon).", "r²SCAN+rVV10 single point (32 atoms, 140 k-points): 46 s on 16 vCPUs (Intel Xeon).", "Together these used 21 vCPU-minutes."]}}